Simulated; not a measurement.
{"property": "formation energy of a vacancy, by several methods", "host": "HfO2", "host_structure": "monoclinic", "defect": "neutral vacancy of O, on that one of its 2 unlike sites whose bonds in r²SCAN's perfect crystal are about Hf 2.04, Hf 2.05, Hf 2.14 Å", "charge": 0, "unpaired_electrons": 0, "definition": "The energy to take one atom of O out of the crystal and into half a free O₂ molecule in its triplet, which each method calculates in a box of 11 Å at Γ, with no empirical correction. The vacancy was relaxed from one slightly shaken start, and no other form or spin was sought. The neutral state needn't be the stable one.", "in_every_method": "The structures are r²SCAN's, in fixed supercells on the host's r²SCAN lattice, and the other methods' values are at those. A method shares the doubts of those that it builds on. There is no zero-point, thermal or spin–orbit term, and the two functionals have no added dispersion term. The values are for supercells with no spin polarisation, and a state with opposite moments on two parts of the defect can be lower.", "check_against_measurements": "The measured energies are few and unsure, and were converted to these references. Those of O vacancies are in MgO, SrO, BaO, Cu₂O and ThO₂, where ThO₂'s is of an ionised vacancy, and the methods agree far better with each other than with MgO's, BaO's and ThO₂'s. Those of F centres are in CsCl, CsBr and CsI.", "methods": [{"method": "r²SCAN", "program": "dft", "how": "Plane-wave PAW DFT at 520 eV, in 240 sites. The structures were relaxed with Γ alone, and the value is from single points with one mean-value k-point.", "known_error": "It missed 5 measured O vacancies by 0.98 eV on average (at worst 1.89 too low), and 3 F centres by 0.27.", "formation_energy_eV": 6.85}, {"method": "HSE06", "program": "dft", "how": "r²SCAN's value, plus the change from r²SCAN to HSE06 in self-consistent single points, in 96 sites at 520 eV with 2×2×2 k-points.", "known_error": "It missed 5 measured O vacancies by 1.25 eV on average (at worst 2.31 too low), and 3 F centres by 0.53.", "formation_energy_eV": 6.57}, {"method": "RPA+ on r²SCAN's orbitals", "program": "dft", "how": "r²SCAN's value, plus the change from r²SCAN to exact exchange with random-phase correlation and a local short-range correction, evaluated once on r²SCAN's orbitals. That is for the whole cell of 96 sites at 500 eV, without the cores' correlation, at the one k-point (½, ½, 0).", "known_error": "It missed 5 measured O vacancies by 0.90 eV on average (at worst 1.82 too low), and 3 F centres by 0.13.", "formation_energy_eV": 6.86, "each_run_with_its_scf": ["64.5 minutes on 60 vCPUs, with 38 GiB", "40.2 minutes on 60 vCPUs, with 38 GiB", "0.5 minutes on 32 vCPUs, with 3 GiB"]}, {"method": "RPA+ on HSE06's orbitals", "program": "dft", "how": "HSE06's value, plus the change from HSE06 to exact exchange with random-phase correlation and a local short-range correction, evaluated once on HSE06's orbitals. That is for the whole cell of 96 sites at 500 eV, without the cores' correlation, at the one k-point (½, ½, 0).", "known_error": "It missed 5 measured O vacancies by 0.86 eV on average (at worst 1.76 too low), and 3 F centres by 0.12.", "formation_energy_eV": 6.94, "each_run_with_its_scf": ["73.8 minutes on 60 vCPUs, with 62 GiB", "80.9 minutes on 60 vCPUs, with 60 GiB", "1.1 minutes on 32 vCPUs, with 3 GiB"]}, {"method": "CCSD(T) embedded in RPA+", "program": "dft", "how": "The value in RPA+ on HSE06's orbitals, plus the change when coupled cluster with singles, doubles and perturbative triples replaces it for 74 electrons on and around 1 O and 3 Hf in the perfect crystal, and for the same region with its defect, in the same cell and at the same k-point. It keeps about 8 to 11 virtual natural orbitals for each occupied one, with an MP2 correction for more. The rest of the crystal stays in RPA+. The molecule is wholly in CCSD(T).", "known_error": "It missed 5 measured O vacancies by 0.84 eV on average (at worst 1.71 too low), and 3 F centres by 0.05. More virtual orbitals raised MgO's by 0.03 eV, but a Schottky pair's in NaCl by 0.27. No larger region was tried, and it could move a value by tenths of an eV.", "formation_energy_eV": 7.09, "each_run_with_its_scf_and_rpa": ["177.0 minutes on 60 vCPUs, with 79 GiB", "165.0 minutes on 60 vCPUs, with 67 GiB", "1.1 minutes on 32 vCPUs, with 3 GiB", "3.3 minutes on 32 vCPUs, with 8 GiB"]}], "warnings_in_those_runs": {"correlation_precision": "With these settings, the correlated method runs partly below double precision."}, "structures": {"about": "r²SCAN's places in the smaller cell, in Å, of the atoms near the change, in the perfect crystal and then with each defect. A star marks CCSD(T)'s region.", "unit_cell_ang": [[5.114, 0.0, 0.0], [0.0, 5.182, 0.0], [-0.871, 0.0, 5.223]], "supercell_ang": [[-1.741, 0.0, 10.446], [9.357, 0.0, 5.223], [-0.871, 10.363, 5.223]], "atoms": ["O* 0.00 0.00 0.00 → absent", "Hf* -1.17 1.51 0.71 → -1.13 1.47 0.67", "Hf* 1.73 -1.08 0.27 → 1.71 -1.06 0.27", "Hf* -0.74 -0.64 -1.90 → -0.73 -0.64 -1.90", "O -2.31 0.47 -0.93 → -2.25 0.47 -0.92", "O 0.99 -1.72 -1.63 → 0.98 -1.70 -1.60", "O -0.44 0.87 2.61 → -0.40 0.82 2.54", "O 0.44 0.87 -2.61 → 0.43 0.87 -2.61", "O 0.55 2.59 0.98 → 0.57 2.55 0.94", "O 0.55 -2.59 0.98 → 0.53 -2.55 0.99", "O 2.37 0.39 1.68 → 2.37 0.40 1.68", "O -1.82 -2.20 -0.70 → -1.82 -2.21 -0.70", "O 2.80 0.47 -0.93 → 2.80 0.48 -0.93", "O -2.75 0.39 1.68 → -2.73 0.39 1.67"]}, "run_times": ["r²SCAN relaxation of the crystal, in the DFT code (12 atoms): 32 s on 16 vCPUs (AMD EPYC).", "r²SCAN relaxation, in the DFT code, 3 runs (2 to 239 atoms): 8 to 80 s each on 16 vCPUs (AMD EPYC).", "r²SCAN single point, in the DFT code, 5 runs (2 to 240 atoms): 11 to 93 s each on 16 vCPUs (AMD EPYC).", "HSE06 single point, in the DFT code, 3 runs (2 to 96 atoms): 15 to 230 s each on 16 vCPUs (AMD EPYC).", "RPA+ single point on r²SCAN's orbitals, in the DFT code, 2 runs (95 to 96 atoms): 2,412 to 3,874 s each on 60 vCPUs (AMD EPYC, Intel Xeon).", "RPA+ single point, in the DFT code, 2 runs (2 atoms): 34 to 67 s each on 32 vCPUs (Intel Xeon).", "RPA+ single point on HSE06's orbitals, in the DFT code, 2 runs (95 to 96 atoms): 4,431 to 4,855 s each on 60 vCPUs (Intel Xeon).", "CCSD(T) within RPA+ single point on HSE06's orbitals, in the DFT code, 2 runs (95 to 96 atoms): 9,902 to 10,623 s each on 60 vCPUs (Intel Xeon).", "CCSD(T) within RPA+ single point, in the DFT code (2 atoms): 201 s on 32 vCPUs (Intel Xeon)."]}